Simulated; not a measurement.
{"series": "XPS shifts: perfect cells of amorphous In–Ga–Zn oxides with In:Ga = 5:1", "what_changes": "Zn's share of the cations, and the rate of cooling where the members' names differ in it", "about": "These values are gathered from the members' own records, and the series may have further members that aren't given here. A pair of members is compared in the methods that have both. The methods disagree on it if two put it in opposite orders, each by more than any stated margin, and it's otherwise too close to tell if one is within that margin. Signs are counted likewise. A percentage is null where the mean size is within the margin. Agreement between methods doesn't show that they're right.", "quantities": [{"quantity": "the standard deviation over a film of the Ga 2p shift of an atom drawn at random, with the hole, in eV", "methods_and_checks": ["Plane-wave PAW DFT in VASP 6.6.1, with the potentials In_d, Ga_d_GW, Zn, O and H, at 450 eV, in a periodic amorphous cell of about 72 metal atoms, made self-consistent at the one k-point (¼, ¼, ¼). Each run begins with a rough one in PBEsol, which in a charged cell gives a BRMIX warning, as it starts from neutral atoms. Every run is a single point at a structure that r²SCAN relaxed in our DFT code, in a cell that a learned potential had quenched. r²SCAN and LAK are meta-GGAs, and HSE06 is a screened hybrid. A shift is a core electron's binding energy, as XPS sees it, less its element's mean in the perfect cell. An initial-state shift has no hole, and is that of the depth of r²SCAN's 1s level, for the metals too. A shift with the hole comes from the cost in total energy of taking an electron from one atom's O 1s, In 3d, Ga 2p or Zn 2p shell and out of the cell, while the valence electrons relax, without spin, and the atoms and the other core electrons are held. That cost less the 1s level's depth is set against its mean over eight O, or two atoms of that metal, drawn at random from the perfect cell, and the difference is added to the initial-state shift. So a cell's drawn atoms of one element have the same mean shift in every method, and the methods' agreement on the metals is partly by construction. The crystals were relaxed in r²SCAN in VASP, and then run likewise. In, Ga and Zn count as bonded to O within 2.65, 2.35 and 2.5 Å, and to H within 2.45, 2.2 and 2.25, and H to O within 1.3. An initial-state shift can have the wrong sign beside a defect: in our first 450 or so defects, r²SCAN's hole added 0.4 to 1.0 eV at a hydroxyl, and took 0.3 to 1.0 eV from a metal with trapped electrons, 0.2 ± 0.1 from a hydride's metal and 0.1 ± 0.2 from an O beside a vacancy. Beside a charged defect that was alone, with no free carriers, the shifts would be roughly 0.2 eV higher for each positive charge and lower for each negative one, which can be 100% of them, and that isn't added. The few drawn atoms leave the zero of the shifts with a hole unsure by about 0.04 eV, or 8% of a shift of 0.5 eV. In five defects' cells, a cutoff of 600 eV or four k-points moved r²SCAN's shifts by at most 0.01 eV, or 2% of their mean size. Between gases, such shifts were within about 5% of those of PySCF with all electrons, though each metal had only two or three gases. No larger cell was tried, and no second code has repeated a film. Against hydroxyls' measured O 1s shifts in eight crystalline hydroxides and oxyhydroxides, r²SCAN's were 14% (0.16 eV) off on average, mostly too small, which passes our bar of 25%. LAK's and HSE06's were 12% off. In amorphous InGaZnO₄, ZnGa₂O₄ and ZnAl₂O₄, seven separations of O 1s from a metal's line, less the same in that metal's own oxide, were 92% (0.23 eV) off in r²SCAN, which misses that bar, though the sources themselves scatter by 0.1 to 0.3 eV. The shifts of metal–metal bonds in GaSe and InSe had the right sign and were 33% too small, but are too few for a test. No shift at a vacancy or a hydride was checked. The methods share their atoms, so they can agree on a difference that is only the sample's scatter."], "members": [{"member": "In:Ga:Zn = 5:1:3, cooled at 10 K/ps", "note": "Over 12 values, with a standard error of about 0.05.", "r²SCAN": 0.25, "LAK": 0.26, "HSE06": 0.26}, {"member": "In:Ga:Zn = 5:1:6, cooled at 10 K/ps", "note": "Over 14 values, with a standard error of about 0.04.", "r²SCAN": 0.2, "LAK": 0.2, "HSE06": 0.21}], "agreement": {"margin": 0.07, "all methods": {"on_each_member's_sign": {"agree": 2, "disagree": 0}, "on_each_pair's_order": {"agree": 0, "disagree": 0, "too_close_to_tell": 1}}, "LAK against r²SCAN": {"on_each_member's_sign": {"agree": 2, "disagree": 0}, "on_each_pair's_order": {"agree": 0, "disagree": 0, "too_close_to_tell": 1}, "mean_difference": 0.005, "mean_absolute_difference_as_percent_of_the_mean_size": 2.2, "mean_absolute_difference_in_changes_between_members_as_percent_of_their_mean_size": null}, "HSE06 against r²SCAN": {"on_each_member's_sign": {"agree": 2, "disagree": 0}, "on_each_pair's_order": {"agree": 0, "disagree": 0, "too_close_to_tell": 1}, "mean_difference": 0.01, "mean_absolute_difference_as_percent_of_the_mean_size": 4.4, "mean_absolute_difference_in_changes_between_members_as_percent_of_their_mean_size": null}}}, {"quantity": "the standard deviation over a film of the In 3d shift of an atom drawn at random, with the hole, in eV", "methods_and_checks": ["Plane-wave PAW DFT in VASP 6.6.1, with the potentials In_d, Ga_d_GW, Zn, O and H, at 450 eV, in a periodic amorphous cell of about 72 metal atoms, made self-consistent at the one k-point (¼, ¼, ¼). Each run begins with a rough one in PBEsol, which in a charged cell gives a BRMIX warning, as it starts from neutral atoms. Every run is a single point at a structure that r²SCAN relaxed in our DFT code, in a cell that a learned potential had quenched. r²SCAN and LAK are meta-GGAs, and HSE06 is a screened hybrid. A shift is a core electron's binding energy, as XPS sees it, less its element's mean in the perfect cell. An initial-state shift has no hole, and is that of the depth of r²SCAN's 1s level, for the metals too. A shift with the hole comes from the cost in total energy of taking an electron from one atom's O 1s, In 3d, Ga 2p or Zn 2p shell and out of the cell, while the valence electrons relax, without spin, and the atoms and the other core electrons are held. That cost less the 1s level's depth is set against its mean over eight O, or two atoms of that metal, drawn at random from the perfect cell, and the difference is added to the initial-state shift. So a cell's drawn atoms of one element have the same mean shift in every method, and the methods' agreement on the metals is partly by construction. The crystals were relaxed in r²SCAN in VASP, and then run likewise. In, Ga and Zn count as bonded to O within 2.65, 2.35 and 2.5 Å, and to H within 2.45, 2.2 and 2.25, and H to O within 1.3. An initial-state shift can have the wrong sign beside a defect: in our first 450 or so defects, r²SCAN's hole added 0.4 to 1.0 eV at a hydroxyl, and took 0.3 to 1.0 eV from a metal with trapped electrons, 0.2 ± 0.1 from a hydride's metal and 0.1 ± 0.2 from an O beside a vacancy. Beside a charged defect that was alone, with no free carriers, the shifts would be roughly 0.2 eV higher for each positive charge and lower for each negative one, which can be 100% of them, and that isn't added. The few drawn atoms leave the zero of the shifts with a hole unsure by about 0.04 eV, or 8% of a shift of 0.5 eV. In five defects' cells, a cutoff of 600 eV or four k-points moved r²SCAN's shifts by at most 0.01 eV, or 2% of their mean size. Between gases, such shifts were within about 5% of those of PySCF with all electrons, though each metal had only two or three gases. No larger cell was tried, and no second code has repeated a film. Against hydroxyls' measured O 1s shifts in eight crystalline hydroxides and oxyhydroxides, r²SCAN's were 14% (0.16 eV) off on average, mostly too small, which passes our bar of 25%. LAK's and HSE06's were 12% off. In amorphous InGaZnO₄, ZnGa₂O₄ and ZnAl₂O₄, seven separations of O 1s from a metal's line, less the same in that metal's own oxide, were 92% (0.23 eV) off in r²SCAN, which misses that bar, though the sources themselves scatter by 0.1 to 0.3 eV. The shifts of metal–metal bonds in GaSe and InSe had the right sign and were 33% too small, but are too few for a test. No shift at a vacancy or a hydride was checked. The methods share their atoms, so they can agree on a difference that is only the sample's scatter."], "members": [{"member": "In:Ga:Zn = 5:1:3, cooled at 10 K/ps", "note": "Over 12 values, with a standard error of about 0.04.", "r²SCAN": 0.21, "LAK": 0.22, "HSE06": 0.22}, {"member": "In:Ga:Zn = 5:1:6, cooled at 10 K/ps", "note": "Over 14 values, with a standard error of about 0.03.", "r²SCAN": 0.17, "LAK": 0.18, "HSE06": 0.17}], "agreement": {"margin": 0.06, "all methods": {"on_each_member's_sign": {"agree": 2, "disagree": 0}, "on_each_pair's_order": {"agree": 0, "disagree": 0, "too_close_to_tell": 1}}, "LAK against r²SCAN": {"on_each_member's_sign": {"agree": 2, "disagree": 0}, "on_each_pair's_order": {"agree": 0, "disagree": 0, "too_close_to_tell": 1}, "mean_difference": 0.01, "mean_absolute_difference_as_percent_of_the_mean_size": 5.3, "mean_absolute_difference_in_changes_between_members_as_percent_of_their_mean_size": null}, "HSE06 against r²SCAN": {"on_each_member's_sign": {"agree": 2, "disagree": 0}, "on_each_pair's_order": {"agree": 0, "disagree": 0, "too_close_to_tell": 1}, "mean_difference": 0.005, "mean_absolute_difference_as_percent_of_the_mean_size": 2.6, "mean_absolute_difference_in_changes_between_members_as_percent_of_their_mean_size": null}}}, {"quantity": "the standard deviation over a film of the O 1s shift of an atom drawn at random, with the hole, in eV", "methods_and_checks": ["Plane-wave PAW DFT in VASP 6.6.1, with the potentials In_d, Ga_d_GW, Zn, O and H, at 450 eV, in a periodic amorphous cell of about 72 metal atoms, made self-consistent at the one k-point (¼, ¼, ¼). Each run begins with a rough one in PBEsol, which in a charged cell gives a BRMIX warning, as it starts from neutral atoms. Every run is a single point at a structure that r²SCAN relaxed in our DFT code, in a cell that a learned potential had quenched. r²SCAN and LAK are meta-GGAs, and HSE06 is a screened hybrid. A shift is a core electron's binding energy, as XPS sees it, less its element's mean in the perfect cell. An initial-state shift has no hole, and is that of the depth of r²SCAN's 1s level, for the metals too. A shift with the hole comes from the cost in total energy of taking an electron from one atom's O 1s, In 3d, Ga 2p or Zn 2p shell and out of the cell, while the valence electrons relax, without spin, and the atoms and the other core electrons are held. That cost less the 1s level's depth is set against its mean over eight O, or two atoms of that metal, drawn at random from the perfect cell, and the difference is added to the initial-state shift. So a cell's drawn atoms of one element have the same mean shift in every method, and the methods' agreement on the metals is partly by construction. The crystals were relaxed in r²SCAN in VASP, and then run likewise. In, Ga and Zn count as bonded to O within 2.65, 2.35 and 2.5 Å, and to H within 2.45, 2.2 and 2.25, and H to O within 1.3. An initial-state shift can have the wrong sign beside a defect: in our first 450 or so defects, r²SCAN's hole added 0.4 to 1.0 eV at a hydroxyl, and took 0.3 to 1.0 eV from a metal with trapped electrons, 0.2 ± 0.1 from a hydride's metal and 0.1 ± 0.2 from an O beside a vacancy. Beside a charged defect that was alone, with no free carriers, the shifts would be roughly 0.2 eV higher for each positive charge and lower for each negative one, which can be 100% of them, and that isn't added. The few drawn atoms leave the zero of the shifts with a hole unsure by about 0.04 eV, or 8% of a shift of 0.5 eV. In five defects' cells, a cutoff of 600 eV or four k-points moved r²SCAN's shifts by at most 0.01 eV, or 2% of their mean size. Between gases, such shifts were within about 5% of those of PySCF with all electrons, though each metal had only two or three gases. No larger cell was tried, and no second code has repeated a film. Against hydroxyls' measured O 1s shifts in eight crystalline hydroxides and oxyhydroxides, r²SCAN's were 14% (0.16 eV) off on average, mostly too small, which passes our bar of 25%. LAK's and HSE06's were 12% off. In amorphous InGaZnO₄, ZnGa₂O₄ and ZnAl₂O₄, seven separations of O 1s from a metal's line, less the same in that metal's own oxide, were 92% (0.23 eV) off in r²SCAN, which misses that bar, though the sources themselves scatter by 0.1 to 0.3 eV. The shifts of metal–metal bonds in GaSe and InSe had the right sign and were 33% too small, but are too few for a test. No shift at a vacancy or a hydride was checked. The methods share their atoms, so they can agree on a difference that is only the sample's scatter."], "members": [{"member": "In:Ga:Zn = 5:1:3, cooled at 10 K/ps", "note": "Over 48 values, with a standard error of about 0.04.", "r²SCAN": 0.35, "LAK": 0.36, "HSE06": 0.36}, {"member": "In:Ga:Zn = 5:1:6, cooled at 10 K/ps", "note": "Over 56 values, with a standard error of about 0.03.", "r²SCAN": 0.3, "LAK": 0.31, "HSE06": 0.31}], "agreement": {"margin": 0.05, "all methods": {"on_each_member's_sign": {"agree": 2, "disagree": 0}, "on_each_pair's_order": {"agree": 0, "disagree": 0, "too_close_to_tell": 1}}, "LAK against r²SCAN": {"on_each_member's_sign": {"agree": 2, "disagree": 0}, "on_each_pair's_order": {"agree": 0, "disagree": 0, "too_close_to_tell": 1}, "mean_difference": 0.01, "mean_absolute_difference_as_percent_of_the_mean_size": 3.1, "mean_absolute_difference_in_changes_between_members_as_percent_of_their_mean_size": null}, "HSE06 against r²SCAN": {"on_each_member's_sign": {"agree": 2, "disagree": 0}, "on_each_pair's_order": {"agree": 0, "disagree": 0, "too_close_to_tell": 1}, "mean_difference": 0.01, "mean_absolute_difference_as_percent_of_the_mean_size": 3.1, "mean_absolute_difference_in_changes_between_members_as_percent_of_their_mean_size": null}}}, {"quantity": "the standard deviation over a film of the Zn 2p shift of an atom drawn at random, with the hole, in eV", "methods_and_checks": ["Plane-wave PAW DFT in VASP 6.6.1, with the potentials In_d, Ga_d_GW, Zn, O and H, at 450 eV, in a periodic amorphous cell of about 72 metal atoms, made self-consistent at the one k-point (¼, ¼, ¼). Each run begins with a rough one in PBEsol, which in a charged cell gives a BRMIX warning, as it starts from neutral atoms. Every run is a single point at a structure that r²SCAN relaxed in our DFT code, in a cell that a learned potential had quenched. r²SCAN and LAK are meta-GGAs, and HSE06 is a screened hybrid. A shift is a core electron's binding energy, as XPS sees it, less its element's mean in the perfect cell. An initial-state shift has no hole, and is that of the depth of r²SCAN's 1s level, for the metals too. A shift with the hole comes from the cost in total energy of taking an electron from one atom's O 1s, In 3d, Ga 2p or Zn 2p shell and out of the cell, while the valence electrons relax, without spin, and the atoms and the other core electrons are held. That cost less the 1s level's depth is set against its mean over eight O, or two atoms of that metal, drawn at random from the perfect cell, and the difference is added to the initial-state shift. So a cell's drawn atoms of one element have the same mean shift in every method, and the methods' agreement on the metals is partly by construction. The crystals were relaxed in r²SCAN in VASP, and then run likewise. In, Ga and Zn count as bonded to O within 2.65, 2.35 and 2.5 Å, and to H within 2.45, 2.2 and 2.25, and H to O within 1.3. An initial-state shift can have the wrong sign beside a defect: in our first 450 or so defects, r²SCAN's hole added 0.4 to 1.0 eV at a hydroxyl, and took 0.3 to 1.0 eV from a metal with trapped electrons, 0.2 ± 0.1 from a hydride's metal and 0.1 ± 0.2 from an O beside a vacancy. Beside a charged defect that was alone, with no free carriers, the shifts would be roughly 0.2 eV higher for each positive charge and lower for each negative one, which can be 100% of them, and that isn't added. The few drawn atoms leave the zero of the shifts with a hole unsure by about 0.04 eV, or 8% of a shift of 0.5 eV. In five defects' cells, a cutoff of 600 eV or four k-points moved r²SCAN's shifts by at most 0.01 eV, or 2% of their mean size. Between gases, such shifts were within about 5% of those of PySCF with all electrons, though each metal had only two or three gases. No larger cell was tried, and no second code has repeated a film. Against hydroxyls' measured O 1s shifts in eight crystalline hydroxides and oxyhydroxides, r²SCAN's were 14% (0.16 eV) off on average, mostly too small, which passes our bar of 25%. LAK's and HSE06's were 12% off. In amorphous InGaZnO₄, ZnGa₂O₄ and ZnAl₂O₄, seven separations of O 1s from a metal's line, less the same in that metal's own oxide, were 92% (0.23 eV) off in r²SCAN, which misses that bar, though the sources themselves scatter by 0.1 to 0.3 eV. The shifts of metal–metal bonds in GaSe and InSe had the right sign and were 33% too small, but are too few for a test. No shift at a vacancy or a hydride was checked. The methods share their atoms, so they can agree on a difference that is only the sample's scatter."], "members": [{"member": "In:Ga:Zn = 5:1:3, cooled at 10 K/ps", "note": "Over 12 values, with a standard error of about 0.05.", "r²SCAN": 0.25, "LAK": 0.25, "HSE06": 0.26}, {"member": "In:Ga:Zn = 5:1:6, cooled at 10 K/ps", "note": "Over 14 values, with a standard error of about 0.05.", "r²SCAN": 0.26, "LAK": 0.27, "HSE06": 0.27}], "agreement": {"margin": 0.07, "all methods": {"on_each_member's_sign": {"agree": 2, "disagree": 0}, "on_each_pair's_order": {"agree": 0, "disagree": 0, "too_close_to_tell": 1}}, "LAK against r²SCAN": {"on_each_member's_sign": {"agree": 2, "disagree": 0}, "on_each_pair's_order": {"agree": 0, "disagree": 0, "too_close_to_tell": 1}, "mean_difference": 0.005, "mean_absolute_difference_as_percent_of_the_mean_size": 2.0, "mean_absolute_difference_in_changes_between_members_as_percent_of_their_mean_size": null}, "HSE06 against r²SCAN": {"on_each_member's_sign": {"agree": 2, "disagree": 0}, "on_each_pair's_order": {"agree": 0, "disagree": 0, "too_close_to_tell": 1}, "mean_difference": 0.01, "mean_absolute_difference_as_percent_of_the_mean_size": 3.9, "mean_absolute_difference_in_changes_between_members_as_percent_of_their_mean_size": null}}}, {"quantity": "the mean over a film of the binding energy of O 1s less Ga 2p's, less the same in crystalline β-Ga₂O₃, in eV", "methods_and_checks": ["Plane-wave PAW DFT in VASP 6.6.1, with the potentials In_d, Ga_d_GW, Zn, O and H, at 450 eV, in a periodic amorphous cell of about 72 metal atoms, made self-consistent at the one k-point (¼, ¼, ¼). Each run begins with a rough one in PBEsol, which in a charged cell gives a BRMIX warning, as it starts from neutral atoms. Every run is a single point at a structure that r²SCAN relaxed in our DFT code, in a cell that a learned potential had quenched. r²SCAN and LAK are meta-GGAs, and HSE06 is a screened hybrid. A shift is a core electron's binding energy, as XPS sees it, less its element's mean in the perfect cell. An initial-state shift has no hole, and is that of the depth of r²SCAN's 1s level, for the metals too. A shift with the hole comes from the cost in total energy of taking an electron from one atom's O 1s, In 3d, Ga 2p or Zn 2p shell and out of the cell, while the valence electrons relax, without spin, and the atoms and the other core electrons are held. That cost less the 1s level's depth is set against its mean over eight O, or two atoms of that metal, drawn at random from the perfect cell, and the difference is added to the initial-state shift. So a cell's drawn atoms of one element have the same mean shift in every method, and the methods' agreement on the metals is partly by construction. The crystals were relaxed in r²SCAN in VASP, and then run likewise. In, Ga and Zn count as bonded to O within 2.65, 2.35 and 2.5 Å, and to H within 2.45, 2.2 and 2.25, and H to O within 1.3. An initial-state shift can have the wrong sign beside a defect: in our first 450 or so defects, r²SCAN's hole added 0.4 to 1.0 eV at a hydroxyl, and took 0.3 to 1.0 eV from a metal with trapped electrons, 0.2 ± 0.1 from a hydride's metal and 0.1 ± 0.2 from an O beside a vacancy. Beside a charged defect that was alone, with no free carriers, the shifts would be roughly 0.2 eV higher for each positive charge and lower for each negative one, which can be 100% of them, and that isn't added. The few drawn atoms leave the zero of the shifts with a hole unsure by about 0.04 eV, or 8% of a shift of 0.5 eV. In five defects' cells, a cutoff of 600 eV or four k-points moved r²SCAN's shifts by at most 0.01 eV, or 2% of their mean size. Between gases, such shifts were within about 5% of those of PySCF with all electrons, though each metal had only two or three gases. No larger cell was tried, and no second code has repeated a film. Against hydroxyls' measured O 1s shifts in eight crystalline hydroxides and oxyhydroxides, r²SCAN's were 14% (0.16 eV) off on average, mostly too small, which passes our bar of 25%. LAK's and HSE06's were 12% off. In amorphous InGaZnO₄, ZnGa₂O₄ and ZnAl₂O₄, seven separations of O 1s from a metal's line, less the same in that metal's own oxide, were 92% (0.23 eV) off in r²SCAN, which misses that bar, though the sources themselves scatter by 0.1 to 0.3 eV. The shifts of metal–metal bonds in GaSe and InSe had the right sign and were 33% too small, but are too few for a test. No shift at a vacancy or a hydride was checked. The methods share their atoms, so they can agree on a difference that is only the sample's scatter."], "members": [{"member": "In:Ga:Zn = 5:1:3, cooled at 10 K/ps", "note": "Over 6 values, with a standard error of about 0.05.", "r²SCAN": -0.39, "LAK": -0.38, "HSE06": -0.39}, {"member": "In:Ga:Zn = 5:1:6, cooled at 10 K/ps", "note": "Over 7 values, with a standard error of about 0.04.", "r²SCAN": -0.44, "LAK": -0.44, "HSE06": -0.45}], "agreement": {"margin": 0.07, "all methods": {"on_each_member's_sign": {"agree": 2, "disagree": 0}, "on_each_pair's_order": {"agree": 0, "disagree": 0, "too_close_to_tell": 1}}, "LAK against r²SCAN": {"on_each_member's_sign": {"agree": 2, "disagree": 0}, "on_each_pair's_order": {"agree": 0, "disagree": 0, "too_close_to_tell": 1}, "mean_difference": 0.005, "mean_absolute_difference_as_percent_of_the_mean_size": 1.2, "mean_absolute_difference_in_changes_between_members_as_percent_of_their_mean_size": null}, "HSE06 against r²SCAN": {"on_each_member's_sign": {"agree": 2, "disagree": 0}, "on_each_pair's_order": {"agree": 0, "disagree": 0, "too_close_to_tell": 1}, "mean_difference": -0.005, "mean_absolute_difference_as_percent_of_the_mean_size": 1.2, "mean_absolute_difference_in_changes_between_members_as_percent_of_their_mean_size": null}}}, {"quantity": "the mean over a film of the binding energy of O 1s less In 3d's, less the same in crystalline In₂O₃, in eV", "methods_and_checks": ["Plane-wave PAW DFT in VASP 6.6.1, with the potentials In_d, Ga_d_GW, Zn, O and H, at 450 eV, in a periodic amorphous cell of about 72 metal atoms, made self-consistent at the one k-point (¼, ¼, ¼). Each run begins with a rough one in PBEsol, which in a charged cell gives a BRMIX warning, as it starts from neutral atoms. Every run is a single point at a structure that r²SCAN relaxed in our DFT code, in a cell that a learned potential had quenched. r²SCAN and LAK are meta-GGAs, and HSE06 is a screened hybrid. A shift is a core electron's binding energy, as XPS sees it, less its element's mean in the perfect cell. An initial-state shift has no hole, and is that of the depth of r²SCAN's 1s level, for the metals too. A shift with the hole comes from the cost in total energy of taking an electron from one atom's O 1s, In 3d, Ga 2p or Zn 2p shell and out of the cell, while the valence electrons relax, without spin, and the atoms and the other core electrons are held. That cost less the 1s level's depth is set against its mean over eight O, or two atoms of that metal, drawn at random from the perfect cell, and the difference is added to the initial-state shift. So a cell's drawn atoms of one element have the same mean shift in every method, and the methods' agreement on the metals is partly by construction. The crystals were relaxed in r²SCAN in VASP, and then run likewise. In, Ga and Zn count as bonded to O within 2.65, 2.35 and 2.5 Å, and to H within 2.45, 2.2 and 2.25, and H to O within 1.3. An initial-state shift can have the wrong sign beside a defect: in our first 450 or so defects, r²SCAN's hole added 0.4 to 1.0 eV at a hydroxyl, and took 0.3 to 1.0 eV from a metal with trapped electrons, 0.2 ± 0.1 from a hydride's metal and 0.1 ± 0.2 from an O beside a vacancy. Beside a charged defect that was alone, with no free carriers, the shifts would be roughly 0.2 eV higher for each positive charge and lower for each negative one, which can be 100% of them, and that isn't added. The few drawn atoms leave the zero of the shifts with a hole unsure by about 0.04 eV, or 8% of a shift of 0.5 eV. In five defects' cells, a cutoff of 600 eV or four k-points moved r²SCAN's shifts by at most 0.01 eV, or 2% of their mean size. Between gases, such shifts were within about 5% of those of PySCF with all electrons, though each metal had only two or three gases. No larger cell was tried, and no second code has repeated a film. Against hydroxyls' measured O 1s shifts in eight crystalline hydroxides and oxyhydroxides, r²SCAN's were 14% (0.16 eV) off on average, mostly too small, which passes our bar of 25%. LAK's and HSE06's were 12% off. In amorphous InGaZnO₄, ZnGa₂O₄ and ZnAl₂O₄, seven separations of O 1s from a metal's line, less the same in that metal's own oxide, were 92% (0.23 eV) off in r²SCAN, which misses that bar, though the sources themselves scatter by 0.1 to 0.3 eV. The shifts of metal–metal bonds in GaSe and InSe had the right sign and were 33% too small, but are too few for a test. No shift at a vacancy or a hydride was checked. The methods share their atoms, so they can agree on a difference that is only the sample's scatter."], "members": [{"member": "In:Ga:Zn = 5:1:3, cooled at 10 K/ps", "note": "Over 6 values, with a standard error of about 0.02.", "r²SCAN": 0.01, "LAK": 0.0, "HSE06": -0.02}, {"member": "In:Ga:Zn = 5:1:6, cooled at 10 K/ps", "note": "Over 7 values, with a standard error of about 0.01.", "r²SCAN": -0.03, "LAK": -0.04, "HSE06": -0.06}], "agreement": {"margin": 0.03, "all methods": {"on_each_member's_sign": {"agree": 0, "disagree": 0, "too_close_to_tell": 2}, "on_each_pair's_order": {"agree": 1, "disagree": 0}}, "LAK against r²SCAN": {"on_each_member's_sign": {"agree": 0, "disagree": 0, "too_close_to_tell": 2}, "on_each_pair's_order": {"agree": 1, "disagree": 0}, "mean_difference": -0.01, "mean_absolute_difference_as_percent_of_the_mean_size": null, "mean_absolute_difference_in_changes_between_members_as_percent_of_their_mean_size": 0.0}, "HSE06 against r²SCAN": {"on_each_member's_sign": {"agree": 0, "disagree": 0, "too_close_to_tell": 2}, "on_each_pair's_order": {"agree": 1, "disagree": 0}, "mean_difference": -0.03, "mean_absolute_difference_as_percent_of_the_mean_size": null, "mean_absolute_difference_in_changes_between_members_as_percent_of_their_mean_size": 0.0}}}, {"quantity": "the mean over a film of the binding energy of O 1s less Zn 2p's, less the same in crystalline ZnO, in eV", "methods_and_checks": ["Plane-wave PAW DFT in VASP 6.6.1, with the potentials In_d, Ga_d_GW, Zn, O and H, at 450 eV, in a periodic amorphous cell of about 72 metal atoms, made self-consistent at the one k-point (¼, ¼, ¼). Each run begins with a rough one in PBEsol, which in a charged cell gives a BRMIX warning, as it starts from neutral atoms. Every run is a single point at a structure that r²SCAN relaxed in our DFT code, in a cell that a learned potential had quenched. r²SCAN and LAK are meta-GGAs, and HSE06 is a screened hybrid. A shift is a core electron's binding energy, as XPS sees it, less its element's mean in the perfect cell. An initial-state shift has no hole, and is that of the depth of r²SCAN's 1s level, for the metals too. A shift with the hole comes from the cost in total energy of taking an electron from one atom's O 1s, In 3d, Ga 2p or Zn 2p shell and out of the cell, while the valence electrons relax, without spin, and the atoms and the other core electrons are held. That cost less the 1s level's depth is set against its mean over eight O, or two atoms of that metal, drawn at random from the perfect cell, and the difference is added to the initial-state shift. So a cell's drawn atoms of one element have the same mean shift in every method, and the methods' agreement on the metals is partly by construction. The crystals were relaxed in r²SCAN in VASP, and then run likewise. In, Ga and Zn count as bonded to O within 2.65, 2.35 and 2.5 Å, and to H within 2.45, 2.2 and 2.25, and H to O within 1.3. An initial-state shift can have the wrong sign beside a defect: in our first 450 or so defects, r²SCAN's hole added 0.4 to 1.0 eV at a hydroxyl, and took 0.3 to 1.0 eV from a metal with trapped electrons, 0.2 ± 0.1 from a hydride's metal and 0.1 ± 0.2 from an O beside a vacancy. Beside a charged defect that was alone, with no free carriers, the shifts would be roughly 0.2 eV higher for each positive charge and lower for each negative one, which can be 100% of them, and that isn't added. The few drawn atoms leave the zero of the shifts with a hole unsure by about 0.04 eV, or 8% of a shift of 0.5 eV. In five defects' cells, a cutoff of 600 eV or four k-points moved r²SCAN's shifts by at most 0.01 eV, or 2% of their mean size. Between gases, such shifts were within about 5% of those of PySCF with all electrons, though each metal had only two or three gases. No larger cell was tried, and no second code has repeated a film. Against hydroxyls' measured O 1s shifts in eight crystalline hydroxides and oxyhydroxides, r²SCAN's were 14% (0.16 eV) off on average, mostly too small, which passes our bar of 25%. LAK's and HSE06's were 12% off. In amorphous InGaZnO₄, ZnGa₂O₄ and ZnAl₂O₄, seven separations of O 1s from a metal's line, less the same in that metal's own oxide, were 92% (0.23 eV) off in r²SCAN, which misses that bar, though the sources themselves scatter by 0.1 to 0.3 eV. The shifts of metal–metal bonds in GaSe and InSe had the right sign and were 33% too small, but are too few for a test. No shift at a vacancy or a hydride was checked. The methods share their atoms, so they can agree on a difference that is only the sample's scatter."], "members": [{"member": "In:Ga:Zn = 5:1:3, cooled at 10 K/ps", "note": "Over 6 values, with a standard error of about 0.04.", "r²SCAN": -0.47, "LAK": -0.46, "HSE06": -0.44}, {"member": "In:Ga:Zn = 5:1:6, cooled at 10 K/ps", "note": "Over 7 values, with a standard error of about 0.03.", "r²SCAN": -0.47, "LAK": -0.46, "HSE06": -0.43}], "agreement": {"margin": 0.05, "all methods": {"on_each_member's_sign": {"agree": 2, "disagree": 0}, "on_each_pair's_order": {"agree": 0, "disagree": 0, "too_close_to_tell": 1}}, "LAK against r²SCAN": {"on_each_member's_sign": {"agree": 2, "disagree": 0}, "on_each_pair's_order": {"agree": 0, "disagree": 0, "too_close_to_tell": 1}, "mean_difference": 0.01, "mean_absolute_difference_as_percent_of_the_mean_size": 2.1, "mean_absolute_difference_in_changes_between_members_as_percent_of_their_mean_size": null}, "HSE06 against r²SCAN": {"on_each_member's_sign": {"agree": 2, "disagree": 0}, "on_each_pair's_order": {"agree": 0, "disagree": 0, "too_close_to_tell": 1}, "mean_difference": 0.035, "mean_absolute_difference_as_percent_of_the_mean_size": 7.4, "mean_absolute_difference_in_changes_between_members_as_percent_of_their_mean_size": null}}}]}